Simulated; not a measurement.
{"formula": "LuMg", "space_group": "Pm-3m", "property": "optical response and colour of a metal", "method": {"name": "r²SCAN", "program": "dft", "known_error": "In our tests on 21 metals, its reflectance near 633 nm missed the measured one by 4 percentage points in the median, but by 19 to 28 in copper, TiN and AuAl₂, and in an earlier test by 38 in VN."}, "notes": ["The spectrum is that of independent particles, without local fields or spin–orbit coupling. The free electrons' damping isn't calculated, but taken as 0.1 eV. The transitions between bands are smeared by 0.1 eV, and their lifetimes, which would smooth peaks and dips, are left out.", "A reflectance is a flat surface's at normal incidence, and the colour is that of its mirror reflection in daylight. They and ε are means over polarisations. The film is free-standing and has that mean ε, and the sunlight is AM1.5G. The sphere is far smaller than the wavelength, and a value for a range is a mean over photon energy. The dip is the lowest clear local minimum from 390 to 750 nm, and its place is only rough.", "The lowest plasmon is taken as the first energy at which ε₁ rises through zero with an ε₂ under 2, or under 5 if that zero is sharp. The strongest peak of energy loss can lie far higher. Over 8 eV ε₁ often grazes zero, so the plasmon can be many eV wide, and another zero could have counted. Its energy hasn't been tested against measurement."], "caution": "The crystal's structure or ground state is in some doubt; see the notes after the results.", "values": {"unscreened_plasma_energy_of_free_electrons_eV": 4.93, "lowest_plasmon_eV": 12.39, "interband_onset_eV": null, "reflectance_percent": {"450 nm": 53, "550 nm": 56, "633 nm": 59, "650 nm": 60}, "permittivity_at_633_nm": {"ε1": -6.3, "ε2": 16}, "dip_in_reflectance": {"wavelength_nm": 480, "reflectance_percent": 52}, "interband_ε2": {"0.5 eV": 17, "0.75 eV": 20, "1 eV": 15, "1.25 eV": 22, "1.5 eV": 25, "2 eV": 15, "3 eV": 10, "5 eV": 3.4}, "plasmonic_quality_−ε1/ε2_at_633_nm": 0.39, "colour_CIELAB": {"L*": 79, "a*": 2, "b*": 3, "C*": 4}, "sunlight_absorbed_by_an_opaque_piece_percent": 40, "daylight_through_a_10_nm_film_percent": 31, "absorption_of_a_small_sphere_in_water_um2_per_um3": {"400 to 700 nm": 21, "700 to 1350 nm": 6.3}, "mean_interband_ε2_from_800_to_2500_nm": 20}, "structure": {"cell": {"a": 3.718}, "sites": [["Lu", "1a", 0, 0, 0], ["Mg", "1b", 0.5, 0.5, 0.5]], "relaxed_in": "r²SCAN", "starting_structure": "a measured one from the Crystallography Open Database"}, "ground_state": {"method": "r²SCAN", "program": "dft", "energy_above_hull_meV_per_atom": 0, "magnetic_order": "none"}, "notes_on_the_results": {"notes": ["The mean ε₁ first rises through zero at 1.13 eV, but with an ε₂ of 20 that is too damped to count as a plasmon. The lowest zero that is sharp, or has little loss, is the plasmon at 12.39 eV.", "Up to 8 eV, the mean ε₂ of the transitions between bands has local peaks of 22 at 0.7 eV, 26 at 1.5 eV and 6.1 at 6.0 eV. It is already over 1 at 0.3 eV, the lowest energy that is looked at, so no onset is given. A clear window, in which it stays under 1 just above the plasmon, is looked for only where the plasmon lies under 5 eV.", "Between 0.5 and 5 eV, a small sphere of it in water absorbs with its most prominent peak at 4.31 eV, where its cross-section for each volume is 155 μm² per μm³ and ε is −2.8 + 2.8i. The sphere's plasmon needs ε₁ near −3.5 and a small ε₂.", "The remaining notes are on the crystal's structure and ground state.", "Learned potentials relaxed some other structures of this formula and put them higher, and DFT didn't calculate them, so one may still be lower."]}, "run_times": {"this_property": ["r²SCAN single point with independent-particle optics (2 atoms, 1,024 k-points, 20 empty bands): 49 s on 4 vCPUs (Intel Xeon)."]}}